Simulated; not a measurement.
{"formula": "VMo2Si", "space_group": "Ama2", "property": "relaxed structure and formation energy", "method": {"name": "r²SCAN", "program": "dft", "known_error": "On alloys and other crystals with few anions or none in our tests, it missed measured formation enthalpies by 0.05 eV per atom and volumes by 1.5% on average. Its competing phases and elements may have used any of our builds. Put on one zero, their energies agreed within 0.13 meV per atom in nine of ten, but about one magnetic run in fifty ended in another state."}, "notes": ["A learned potential took the relaxation's first steps, and DFT finished it. No distortion of lower symmetry was looked for, except any that an order of spins or orbitals brings, so the crystal may be unstable against one.", "The hull is built from a list of measured and predicted phases of these elements, in the same method. Most of those were relaxed by a learned potential and then loosely by DFT, which in a few left the potential's cell as it was.", "In our tests the cohesive energies of 22 transition metals missed by 0.4 eV per atom on average, and a compound carries its elements' errors in proportion.", "The states at the Fermi level are averaged over about 0.1 eV.", "A label such as Mo1 counts that element's sites, in the structure's order.", "The formation energy is relative to bcc V, bcc Mo and diamond Si.", "Our list of phases has no other structure of this formula, so none was compared."], "values": {"formation_energy_eV_per_atom": -0.461, "energy_above_hull_meV_per_atom": 0, "cohesive_energy_eV_per_atom": 5.61, "band_gap_eV": 0.0, "states_at_fermi_level_per_eV_per_atom": 0.46, "unenhanced_sommerfeld_coefficient_mJ_per_K2_per_mol_of_atoms": 1.08, "density_g_per_cm3": 8.07, "volume_Å3_per_atom": 13.94, "magnetic_order": "none", "dimensions_of_bonding": 3, "is_polar": true, "nearest_neighbours_Å": {"V–Mo": 2.38, "Mo–Mo": 2.43, "V–Si": 2.64}, "neighbours": {"V": "8 Mo (2 at 2.38 to 2.40 and 6 at 2.94 to 2.96 Å), 4 Si (1 at 2.64, 1 at 2.68 and 2 at 2.70 Å) and 2 V at 2.96 Å", "Mo1": "6 Mo (2 at 2.43 and 4 at 2.94 Å), 4 Si (2 at 2.66 and 2 at 2.71 Å) and 4 V (2 at 2.94 and 2 at 2.95 Å)", "Mo2": "4 V (1 at 2.38, 1 at 2.40 and 2 at 2.96 Å), 4 Si (1 at 2.66, 1 at 2.71 and 2 at 2.73 Å) and 6 Mo (4 at 2.94 and 2 at 2.96 Å)", "Si": "4 V (1 at 2.64, 1 at 2.68 and 2 at 2.70 Å) and 8 Mo (3 at 2.66, 3 at 2.71 and 2 at 2.73 Å) [icosahedron]"}, "lowest_mixture_of_other_formulas": [{"formula": "V3Mo3Si2", "space_group": "R32", "share_of_atoms": 0.5, "formation_energy_eV_per_atom": -0.515, "structure_is_from": "the Materials Project"}, {"formula": "VMo5Si2", "space_group": "P-4m2", "share_of_atoms": 0.5, "formation_energy_eV_per_atom": -0.399, "structure_is_from": "OQMD"}], "energy_above_that_mixture_meV_per_atom": -4}, "structure": {"cell": {"a": 4.867, "b": 6.769, "c": 6.769}, "sites": [["V", "4b", 0.25, 0.125, 0], ["Mo", "4a", 0, 0, 0.3762], ["Mo", "4b", 0.25, 0.3758, 0.251], ["Si", "4b", 0.25, 0.2558, 0.6257]], "relaxed_in": "r²SCAN", "before_relaxation": {"source": "a calculated one from the Open Quantum Materials Database", "space_group": "Ama2", "cell": {"a": 4.903, "b": 6.799, "c": 6.798}, "sites": [["V", "4b", 0.25, 0.1249, 0], ["Mo", "4a", 0, 0, 0.3754], ["Mo", "4b", 0.25, 0.3755, 0.2506], ["Si", "4b", 0.25, 0.2555, 0.6255]]}}, "notes_on_the_results": {"notes": ["The relaxed crystal is itself among the listed phases, one from OQMD.", "No lower state came from starting with parallel or opposed spins."]}, "run_times": {"relaxation_and_ground_state": ["The learned potential PET-OMat, first guess at the structure, which DFT may not use (8 atoms): 7 s on 4 vCPUs (Intel Xeon).", "r²SCAN single point, 7 runs (8 atoms): from 12 s (96 k-points, spin-polarised) to 32 s (288 k-points, spin-polarised, light settings) on 4 vCPUs (AMD EPYC), summing to 2.5 min.", "r²SCAN single point, 4 runs (16 atoms, 144 k-points, spin-polarised, light settings): 12 to 20 s each on 16 vCPUs (AMD EPYC), summing to 69 s.", "r²SCAN relaxation (8 atoms, 320 k-points, 5 steps): 12 s on 16 vCPUs (AMD EPYC).", "r²SCAN single point with band energies (8 atoms, 384 k-points, bands at 301 k-points): 15 s on 16 vCPUs (AMD EPYC).", "Together these used 36 vCPU-minutes."]}}